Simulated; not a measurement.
{"material": "amorphous Si₉₁Ca₉ oxynitride with 52% N", "family": "silicate glasses and oxynitrides", "design": {"base": "Si", "second": "Ca", "second_percent": 9, "third": null, "third_percent": 0, "fourth": null, "fourth_percent": 0, "nitrogen": 52}, "nominal_atomic_percent": {"Ca": 3.58, "N": 31.33, "O": 28.92, "Si": 36.17}, "method": "The learned potential PET-MAD-S 1.6 cooled 6 melts of about 102 atoms (starting temperature 3800 to 4200 K) at 84 to 92 K/ps, with its pressure corrected to DFT's, to 45% of their starting temperature, and then to 300 K in a few ps. r²SCAN+rVV10 then relaxed each glass's atoms and volume at 0 K. Springs kept the hot anions from pairing. So fast a quench leaves more disorder than a real glass has, and the composition may really crystallise or unmix. VASP then calculated the cells in r²SCAN+rVV10 at one k-point, without spin. A cell counts as relaxed if no force is over 0.15 eV/Å. A learned potential proposes how the ions follow a strain or a field, and directions in which it slides are pinned. That can leave one cell's modulus a fifth too high. The moduli are Voigt's averages, an upper bound. Neighbours are counted within 1.32 times the cation's usual distance to its three nearest anions, and their means are over the cations. The mean bond length averages each kind of bond's median. The formation energy is from the elements' crystals and molecules, whose runs had their own cutoff and k-meshes, with no correction. The electrons' responses are plain r²SCAN's. The spectrum is of independent electrons on a finer mesh, with the empty bands raised by HSE06's shift. Tauc's line is fitted where α is 30,000 to 200,000 per cm, and no gap is given where it ends well below the cells' lowest transitions. The index is at 633 nm, from ε∞ in a finite field, with that spectrum's dispersion.", "check_against_measurements": {"summary": "Against measurements on dense films and bulk glasses of oxides and oxynitrides, this method's mean error, and its root-mean-square error in a change, were: density 1% low and 5% (45 cases); Young's modulus 18% low and 21% (29 cases); index 1% high and 3% (34 cases); dielectric constant κ 3% low and 37% (76 cases); Tauc gap 13% low and 23% (31 cases, and 1 with no value). Over amorphous materials of all sorts, they were 1% high and 2% for 50 bond lengths, and 1% high and 13% for 53 coordination numbers. No formation energy or thermal conductivity was compared.", "properties": {"density": {"bar": "met", "least_change_taken_as_resolved": "12%"}, "Young's modulus": {"bar": "missed, with an error in a change of 21% (23% among films), against a bar of 11% and 64% for predicting no change", "least_change_taken_as_resolved": "26%"}, "refractive index": {"bar": "missed, with an error in a change of 4.1% among films, against a bar of 3.5% and 19% for predicting no change", "least_change_taken_as_resolved": "7%"}, "dielectric constant κ": {"bar": "missed, with an error in a change of 37% (45% among films), against a bar of 15% and 90% for predicting no change", "least_change_taken_as_resolved": "57%"}, "Tauc gap": {"bar": "missed, with an error in a change of 23%, against a bar of 9% and 39% for predicting no change", "least_change_taken_as_resolved": "26%"}, "mean bond length": {"bar": "missed, with an error in a change of 2.7% among films, against a bar of 2% and 22% for predicting no change", "least_change_taken_as_resolved": "4%"}, "mean coordination number": {"bar": "missed, with an error in a change of 13% (15% among films), against a bar of 10% and 69% for predicting no change", "least_change_taken_as_resolved": "17%"}}}, "density_g_per_cm3": {"mean": 2.793, "standard_error": 0.016, "cells": 6}, "youngs_modulus_gpa": {"mean": 151.136, "standard_error": 3.343, "cells": 6}, "refractive_index": {"mean": 1.801, "standard_error": 0.003, "cells": 4}, "static_dielectric_constant": {"mean": 7.528, "standard_error": 0.289, "cells": 4}, "tauc_gap_ev": {"mean": 4.853, "standard_error": 0.169, "cells": 4}, "mean_coordination": {"mean": 4.172, "standard_error": 0.027, "cells": 6}, "mean_bond_length_angstrom": {"mean": 1.798, "standard_error": 0.005, "cells": 6}, "formation_energy_ev_per_atom": {"mean": -1.921, "standard_error": 0.013, "cells": 6}, "reuss_lower_bound_on_youngs_modulus_gpa": 144.029, "neighbours": {"Ca": {"N": {"number": 2.909, "median_distance_angstrom": 2.518}, "O": {"number": 3.136, "median_distance_angstrom": 2.446}}, "N": {"Ca": {"number": 0.333, "median_distance_angstrom": 2.518}, "Si": {"number": 2.776, "median_distance_angstrom": 1.73}}, "O": {"Ca": {"number": 0.388, "median_distance_angstrom": 2.446}, "Si": {"number": 1.978, "median_distance_angstrom": 1.642}}, "Si": {"N": {"number": 2.401, "median_distance_angstrom": 1.73}, "O": {"number": 1.586, "median_distance_angstrom": 1.642}}}, "spectrum": {"note": "Near and below the gap it includes the defect states that so fast a quench leaves.", "photon_energy_ev": [3.9, 4.4, 4.9, 5.4, 5.9, 6.4, 6.9, 7.4, 7.9], "epsilon_2": [0.0, 0.022, 0.059, 0.114, 0.32, 0.593, 0.842, 1.351, 1.795]}, "notes_on_the_results": {"remarks": ["HSE06's highest filled and lowest empty levels at Γ, which may be a defect's, lie 4.72, 4.10, 4.04, 4.21 eV apart in the cells. It puts the six levels on each side of the gap 0.97 eV further apart, on average, than r²SCAN does.", "Tauc's line is fitted to the cells' mean r²SCAN spectrum of independent electrons, raised by that much, where α is 30,000 to 200,000 cm⁻¹. α first reaches 10,000 cm⁻¹ at 5.20 eV and 100,000 cm⁻¹ at 6.50 eV.", "The cells' own indices are 1.803, 1.810, 1.797, 1.796, and those cells' mean density is 2.808 g/cm³."]}, "run_times": ["melt and quench on the learned potential PET-MAD-S 1.6 (with VASP's single points, to correct its pressure), 6 runs (101 to 103 atoms): 6,898 to 9,843 s each on 4 vCPUs (AMD EPYC).", "r²SCAN+rVV10 relaxation in VASP, 6 runs (101 to 103 atoms): 252 to 357 s each on 16 vCPUs (AMD EPYC, Intel Xeon).", "r²SCAN response to a field in VASP, 4 runs (101 to 103 atoms): 650 to 1,799 s each on 16 vCPUs (AMD EPYC, Intel Xeon).", "r²SCAN+rVV10 force constants in VASP, 4 runs (101 to 103 atoms): 482 to 606 s each on 16 vCPUs (AMD EPYC, Intel Xeon).", "r²SCAN+rVV10 elastic constants in VASP, 6 runs (101 to 103 atoms): 549 to 1,010 s each on 16 vCPUs (AMD EPYC, Intel Xeon).", "HSE06 levels in VASP, 4 runs (101 to 103 atoms): 96 to 153 s each on 16 vCPUs (AMD EPYC, Intel Xeon).", "r²SCAN optical spectrum in VASP, 4 runs (101 to 103 atoms): 388 to 566 s each on 16 vCPUs (AMD EPYC, Intel Xeon)."]}